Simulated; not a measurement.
{"formula": "YNbB4", "space_group": "P6/mmm", "property": "plasma frequency and Fermi velocity", "method": {"name": "r²SCAN", "program": "The DFT code and BoltzTraP2 26.3.1", "known_error": "In our tests on 28 metals, its plasma frequencies missed the measured ones by 13% in the median and were mostly too high, most of all in the magnets Fe and FeSn, at 1.7 and 2.6 times the measured."}, "notes": ["BoltzTraP2 interpolated the bands from 1610 irreducible k-points. The sums over the Fermi surface are at 300 K, without spin–orbit coupling. The plasma frequency is Drude's, unscreened. All electrons are taken to have one mean free path λ, which isn't calculated. Correlations that make electrons heavier are left out."], "structure": {"cell": {"a": 3.149, "c": 7.277}, "sites": [["Y", "1a", 0, 0, 0], ["Nb", "1b", 0, 0, 0.5], ["B", "4h", "1/3", "2/3", 0.2716]], "relaxed_in": "r²SCAN", "starting_structure": "a calculated one, made by putting other elements into a structure from the Materials Project or the Crystallography Open Database and relaxing it with the learned potential PET-OMat"}, "values": {"plasma_frequency_eV": 4.53, "rms_fermi_velocity_1e5_m_per_s": 7.29, "resistivity_times_mean_free_path_1e-16_ohm_m2": 18.2, "lowest_plasma_frequency_eV": 3.49, "highest_plasma_frequency_eV": 4.97, "resistivity_times_mean_free_path_along_best_axis_1e-16_ohm_m2": 15.1, "resistivity_times_mean_free_path_along_worst_axis_1e-16_ohm_m2": 30.9}, "ground_state": {"method": "r²SCAN", "program": "dft", "energy_above_hull_meV_per_atom": 0, "magnetic_order": "none"}, "notes_on_the_results": {"notes": ["The plasma frequency is 4.97 eV in the ab plane and 3.49 along c, with a root mean square of 4.53. On their own k-mesh, these sums have 0.15 states per eV and atom at the Fermi level.", "The resistivity times λ is 15.1 × 10⁻¹⁶ Ω m² in the ab plane and 30.9 along c, with a harmonic mean of 18.2."]}, "run_times": {"this_property": ["r²SCAN single point with band energies, 5 runs (6 atoms, 882 k-points): from 8 s (bands at 108 k-points) to 14 s (bands at 320 k-points) on 4 vCPUs (AMD EPYC), summing to 52 s.", "r²SCAN single point with band energies, 2 runs (6 atoms, 882 k-points): 7 s (bands at 595 k-points) and 8 s (bands at 1,610 k-points) on 16 vCPUs (AMD EPYC).", "BoltzTraP2, band interpolation and Boltzmann transport, 4 runs (6 atoms): from 6 s (2 bands, 108 irreducible k-points) to 34 s (3 bands, 1,610 irreducible k-points) on 4 vCPUs, summing to 60 s.", "Together these used 11 vCPU-minutes."]}}